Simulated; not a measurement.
{"formula": "ScGa7N8", "space_group": "Cm", "property": "point defect", "of": {"defect": "Ga on N's site", "site": ["N", "2a", 0.6937, 0, 0.0023]}, "method": {"name": "HSE06 supercell at one k-point, with the atoms relaxed from where r²SCAN left them after a search in PBEsol, and corrected for its size, with r²SCAN's changes of energy in a larger supercell of 128 atoms", "program": "VASP 6.6.1, with our DFT code for the band gap and the permittivities, and pydefect 0.10.1 for the correction", "known_error": "This sort of defect wasn't checked systematically, but donors' levels deeper than 0.1 eV were 0.3 eV from measured ones on average, and anion vacancies' 0.5 eV; those tests had no larger supercell and no relaxation in the hybrid."}, "notes": ["The remaining notes are on the crystal's structure and ground state.", "The gap in r²SCAN is typically 20 to 30% too narrow, by our tests."], "caution": "Some of these results are doubtful; see the notes after them.", "structure": {"cell": {"a": 10.434, "b": 6.445, "c": 7.64, "beta": 133}, "sites": [["Sc", "2a", 0, 0, 0], ["Ga", "2a", 0.0884, 0, 0.6671], ["Ga", "2a", 0.504, 0, 0.0043], ["Ga", "2a", 0.5812, 0, 0.6645], ["Ga", "4b", 0.2518, 0.2526, 0.5012], ["Ga", "4b", 0.338, 0.248, 0.1709], ["N", "2a", 0.1984, 0, 0.9997], ["N", "2a", 0.2771, 0, 0.6679], ["N", "2a", 0.6937, 0, 0.0023], ["N", "2a", 0.7623, 0, 0.6538], ["N", "4b", 0.027, 0.2599, 0.1763], ["N", "4b", 0.4406, 0.2518, 0.5021]], "relaxed_in": "r²SCAN", "starting_structure": "an ordered model of a disordered alloy, made by putting other elements into a structure from the Materials Project or the Crystallography Open Database and relaxing it with the learned potential PET-OMat"}, "values": {"host_band_gap_eV": 3.38, "stable_charges": [4, 1, 0, -1, -2], "further_charges_may_be_stable": true, "transition_levels": [{"charges": "+4/+1", "above_valence_band_eV": 1.55, "below_conduction_band_eV": 1.83}, {"charges": "+1/0", "above_valence_band_eV": 1.98, "below_conduction_band_eV": 1.4}, {"charges": "0/-1", "above_valence_band_eV": 2.64, "below_conduction_band_eV": 0.74}, {"charges": "-1/-2", "above_valence_band_eV": 3.17, "below_conduction_band_eV": 0.21}]}, "ground_state": {"method": "r²SCAN", "program": "our DFT code", "energy_above_hull_meV_per_atom": 71, "magnetic_order": "none"}, "notes_on_the_results": {"notes": ["Charges from +4 to −2 were calculated, in a supercell of 64 atoms whose images lie 10.0 Å apart. There, at one mean-value k-point, away from Γ, VASP relaxed 157 defect structures with PBEsol, and then, with r²SCAN, the best at each charge that the defect held. A relaxation stops, often at its first step in the second functional, once it is predicted to gain under 4 meV more in the first or 8 meV in the second, and that gain is counted. One that runs out of steps may have up to 50 meV left. The size correction (after Kumagai and Oba) uses a static permittivity of 10.1 to 11.2 by axis. Each of three sites of N had its own search through the charges. The numbers here are for the site N3, on which the defect costs least in r²SCAN, to within 0.05 eV, at a charge of 0. Of the six sites that N has, only three were calculated.", "VASP then relaxed the perfect cell and seven of the defect's structures in HSE06, on the same lattice. The perfect cell's atoms moved by up to 0.01 Å, which gained 0.00 eV, and the defect's structures were given the same moves beforehand. The valence-band top is the perfect cell's highest level, moved by r²SCAN's step from its k-point to the true top, and the gap of 3.4 eV is HSE06's by our DFT code.", "With r²SCAN, VASP also relaxed the states that are stable or nearly so in a larger supercell, of 128 atoms whose images lie 12.3 Å apart, and corrected them likewise. That changed their energies by +0.86 eV at +4, +0.44 eV at +3, +0.22 eV at +2, +0.18 eV at +1, +0.22 eV at 0, +0.19 eV at −1 and +0.32 eV at −2. HSE06 wasn't run in that cell, and its energies at those charges are given the same changes. A still larger cell might move a level by up to as much again, either way.", "As the Fermi level rises through the gap, the defect's charge goes from +4 to +1, then 0, then −1, then −2. (+4/+1) lies 1.55 eV above the valence-band top and 1.83 eV below the conduction-band bottom. It takes more than one electron at once (negative U), and there the charge +3 lies 0.25 eV higher and +2 lies 0.05 eV higher. (+1/0) lies 1.98 eV above the valence-band top and 1.40 eV below the conduction-band bottom. (0/−1) lies 2.64 eV above the valence-band top and 0.74 eV below the conduction-band bottom. (−1/−2) lies 3.17 eV above the valence-band top and 0.21 eV below the conduction-band bottom.", "Counting from the valence-band top, the study from r²SCAN's energies, in the same gap, has (+4/+1) at 1.40 eV; (+1/0) at 1.92 eV; (0/−1) at 2.59 eV; (−1/−2) at 3.15 eV.", "At a charge of −2, it has 4 Ga at 2.24 Å and 1 Sc at 2.82 Å, where N had 4 Ga at 1.98 Å. At a charge of −1, with one unpaired electron and 57% of the atoms' spin on three Ga, it has 4 Ga at 2.24 to 2.32 Å and 1 Sc at 2.94 Å, where N had 4 Ga at 1.98 Å. At a charge of 0, with two unpaired electrons and 31% of the atoms' spin on one Ga, it has 4 Ga at 2.27 to 2.36 Å and 1 Sc at 3.04 Å, where N had 4 Ga at 1.98 Å and 1 Sc at 3.21 Å. At a charge of +1, with one unpaired electron and 51% of the atoms' spin on two Ga, it has 4 Ga at 2.28 to 2.48 Å and 1 Sc at 3.15 Å, where N had 4 Ga at 1.98 Å and 1 Sc at 3.21 Å. At a charge of +4, it has 3 N at 2.12 to 2.26 Å and 1 Ga at 2.58 Å, where N had 4 Ga at 1.98 Å (of which 3 Ga are now 2.80 to 3.02 Å away), and lies 1.3 Å off the site, and one Ga atom has moved 1.5 Å away from the defect's site.", "At a charge of +2 it can rearrange, but the best such structure that was found misses being stable by 0.05 eV where it comes nearest: it has 4 Ga at 2.35 to 2.59 Å, where N had 4 Ga at 1.98 Å, and lies 0.3 Å off the site, and one Ga atom has moved 0.9 Å away from the defect's site.", "The defect's own relaxation in HSE06 gained 0.02 eV at +4, 0.02 eV at +3, 0.03 eV at +2, 0.02 eV at +1, 0.01 eV at 0, 0.01 eV at −1 and 0.01 eV at −2.", "The following capture's numbers are only for information, and aren't settled, since one of its two states isn't counted as stable. At a charge of +3 the defect can capture a hole from the valence-band top, which frees 1.80 eV. The atoms then move, by 5.5 amu^½ Å in mass-weighted distance, and give 1.16 eV to phonons, so the emission peaks at 0.64 eV. Of that relaxation, 0.46 eV is the correction for the cell's size, mostly for the ions' polarisation beyond it. The motion and its forces are only those within the cell. By the forces that set off that motion, the phonons' mean energy is 43 meV, and so the Huang–Rhys factor is 27. That makes the band 0.53 eV wide at half its height in the cold, and 0.64 eV at 300 K. The two states' parabolas cross 0.09 eV up, which is the classical barrier to capture without light. Any error in HSE06's gap passes into these energies. This capture is at the level (+4/+3), 1.80 eV above the valence-band top and 1.58 eV below the conduction-band bottom. That isn't among the levels above, since the state at a charge of +3 misses being stable by 0.25 eV where it comes nearest. In that state, with one unpaired electron and 57% of the atoms' spin on two Ga and one N, it has 2 N at 2.17 Å and 2 Ga at 2.54 Å, where N had 4 Ga at 1.98 Å (of which 2 Ga are now 2.83 to 2.91 Å away), and lies 1.1 Å off the site, and one Ga atom has moved 1.6 Å away from the defect's site.", "That near the conduction-band bottom, and at so high a charge, (−1/−2) may not lie in the gap at all, given the error of the correction for the cell's size.", "The levels on the other sites are only for information, and are from r²SCAN's energies in the first supercell, counted from HSE06's valence-band top. On N5 it costs 0.20 eV less in mid-gap, and has (+4/+2) at 1.68 eV; (+2/+1) at 1.91 eV; (+1/0) at 2.32 eV. On N4 it costs 0.23 eV less in mid-gap, and has (+4/+2) at 1.74 eV; (+2/+1) at 2.04 eV; (+1/0) at 2.42 eV.", "No charge more positive than +4 was calculated, though it may reach one, so a level may be missing. Each charge's spin was chosen in PBEsol, at a k-point that splits degenerate levels, so a higher one may be the true one. Only the nearest neighbours are listed, so longer bonds may be left out. An element's sites are numbered in the order in which the structure lists them.", "HSE06 often makes so wide a gap too narrow, by a few tenths of an eV or, in the widest, by over 2 eV, so levels may lie further from one edge or both than is given, and one just inside the true gap may be missed."]}, "run_times": {"this_property": ["Our DFT code, r²SCAN single point (16 atoms, 45 k-points): 11 s on 4 vCPUs (Intel Xeon 6975P-C).", "Our DFT code, HSE06 single point with band energies (16 atoms, 45 k-points, bands at 5 k-points): 92 s on 16 vCPUs (AMD EPYC).", "Our DFT code, r²SCAN single point with band energies (16 atoms, 100 k-points, bands at 4 k-points): 21 s on 4 vCPUs (AMD EPYC).", "Our DFT code, r²SCAN DFPT Γ-point phonons, permittivity and Born charges with their ground state (16 atoms, 96 k-points, further k-points of its own for the field's response): 2.6 min on 4 vCPUs (AMD EPYC 9R45).", "pydefect, finite-size charge corrections, 146 runs: 1 to 4 s each on 4 vCPUs, summing to 5.9 min.", "Its runs, timed or not, include those on the perfect crystal, and the semilocal search for the defect's structures."]}}